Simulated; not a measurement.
{"material": "amorphous Sc₀.₈Mg₀.₂O₁.₄ on GaN", "family": "amorphous insulators on GaN and silicon carbide", "design": {"channel": "GaN", "host": "Sc", "guest": "Mg", "share": 0.2, "nitrogen": 0}, "what": "one cell of amorphous Sc₀.₈Mg₀.₂O₁.₄", "formula": "Mg9Sc36O63", "method": "Quenched from the melt with the learned potential PET-MAD, which also gave the vibrations, and relaxed with its cell in r²SCAN (our DFT code). The gap with vibrations is from one snapshot, so its difference from the gap at rest is noisy. A gap is at Γ. It passes over one filled level for every 20 anions, and up to as many empty ones that are spread over fewer than ten atoms. Our DFT code is version 0.2.0, and VASP is version 6.6.1, in our patched build r10. PET-MAD gives forces in two ways, as the gradient of its energy and by a quicker direct prediction, which needn't agree with it. This cell was quenched with the gradient, and the glasses in the method's own check against measurements with the direct forces. The optical permittivity is from r²SCAN in VASP.", "check_against_measurements": {"summary": "Barriers for holes were compared with 18 photoemission values from three groups, mostly of simple oxides on GaN. A change of insulator within one group's values was 0.63 eV off, against 1.03 eV for predicting no change, but among the metal oxides alone it was hardly better than predicting no change. Barriers for electrons failed the same check (1.6 eV off, no better than no change), and oxynitrides, the interface's own dipole and the other properties are unchecked.", "properties": {"barrier for holes": {"bar": "missed, with an error in a change of 0.63 eV, where 0.5 was allowed and predicting no change gives 1.03", "least_change_taken_as_resolved": "0.65 eV"}}, "failed": {"barrier for electrons": "an error in a change of 1.63 eV, against a bar of 0.50 and 1.60 for predicting no change"}}, "known_limit": "Against 12 measured cases on GaN and SiC, ten of this method's conduction edges were within about 0.8 eV, as often high as low. MgO's was about 3 eV too low, and that of an oxide of Al and Ti 1.5 eV too high. So a change in the barrier for electrons between insulators was no better than predicting none.", "caveats": ["By our own rule, a cell is partly crystallised if its cations' strongest Bragg peak is over half a perfect crystal's. Glassy ones have 0.15 to 0.4 of it, and some lie between.", "The hybrid's gaps of these glasses can miss those of real films by about 2 eV either way. Silica's is 9.9 eV against a measured 8.9 (Afanas'ev and Stesmans, 2000), and MgO's barriers on GaN are 2.3 eV for holes and 0.1 for electrons, against a measured 1.2 and 2.8 (Supardan and colleagues, 2019)."], "quench_ps": 13.8, "partly_crystallised": false, "density_g_cm3": 3.651, "optical_permittivity_zz": 3.985, "gap_ev": {"r2scan": 4.285, "hse06": 5.519, "dielectric_dependent_pbe0": 6.295, "dielectric_dependent_pbe0_with_vibrations": 6.143}, "cations": {"Mg": {"anions_around": 5.333, "median_bond_angstrom": 2.076}, "Sc": {"anions_around": 5.944, "median_bond_angstrom": 2.108}}, "largest_force_left_ev_angstrom": 0.026, "structure_from_learned_potential": {"lattice_angstrom": [[10.956, 0.0, 0.0], [0.0, 10.956, 0.0], [0.0, 0.0, 10.956]], "sites_fractional": [["O", 0.3144, 0.0637, 0.4221], ["O", 0.7499, 0.4333, 0.2893], ["Mg", 0.4394, 0.9856, 0.5308], ["O", 0.0592, 0.0796, 0.886], ["O", 0.7122, 0.1782, 0.1757], ["Sc", 0.6236, 0.813, 0.0758], ["O", 0.3744, 0.9631, 0.8429], ["Sc", 0.322, 0.6286, 0.8953], ["O", 0.7071, 0.2373, 0.6281], ["Sc", 0.1224, 0.0771, 0.0608], ["O", 0.9098, 0.6091, 0.7862], ["Sc", 0.7784, 0.5624, 0.6548], ["O", 0.7978, 0.9657, 0.6575], ["Sc", 0.8428, 0.4839, 0.928], ["O", 0.4838, 0.1396, 0.6505], ["Sc", 0.5698, 0.3957, 0.8954], ["O", 0.0646, 0.9198, 0.6236], ["Sc", 0.1687, 0.9278, 0.4658], ["Sc", 0.2543, 0.6962, 0.6318], ["O", 0.8205, 0.689, 0.3182], ["O", 0.9051, 0.4741, 0.5424], ["O", 0.7053, 0.3801, 0.0224], ["Sc", 0.5195, 0.8243, 0.8047], ["Sc", 0.3275, 0.4546, 0.3721], ["Sc", 0.098, 0.2327, 0.7846], ["Sc", 0.6557, 0.0768, 0.7026], ["O", 0.7828, 0.644, 0.0172], ["O", 0.1774, 0.9113, 0.9881], ["Sc", 0.697, 0.822, 0.5639], ["O", 0.08, 0.088, 0.4443], ["Sc", 0.4086, 0.5797, 0.1478], ["Sc", 0.3801, 0.144, 0.7992], ["Sc", 0.5908, 0.3179, 0.2434], ["Mg", 0.8202, 0.2769, 0.7614], ["Mg", 0.4382, 0.7836, 0.3499], ["O", 0.5623, 0.9195, 0.6475], ["O", 0.1774, 0.7646, 0.795], ["O", 0.4554, 0.7601, 0.9757], ["O", 0.1841, 0.3324, 0.3661], ["Mg", 0.6284, 0.1241, 0.0163], ["O", 0.4967, 0.2256, 0.9325], ["O", 0.8514, 0.7247, 0.5713], ["Sc", 0.184, 0.739, 0.2213], ["Mg", 0.9593, 0.1307, 0.3135], ["O", 0.5717, 0.7098, 0.468], ["O", 0.6474, 0.4831, 0.5301], ["O", 0.3059, 0.0879, 0.0847], ["Mg", 0.8285, 0.3285, 0.1516], ["Mg", 0.0788, 0.7665, 0.9626], ["O", 0.3191, 0.8362, 0.5251], ["Sc", 0.7615, 0.3415, 0.4628], ["O", 0.5316, 0.9609, 0.3681], ["O", 0.9497, 0.4577, 0.0766], ["Sc", 0.9185, 0.8732, 0.2487], ["O", 0.1276, 0.3442, 0.616], ["O", 0.3138, 0.8755, 0.2261], ["O", 0.4419, 0.2284, 0.2045], ["O", 0.6114, 0.2499, 0.4079], ["Sc", 0.3538, 0.9105, 0.0325], ["Sc", 0.8927, 0.6071, 0.168], ["O", 0.3428, 0.5532, 0.545], ["Sc", 0.0427, 0.4956, 0.7014], ["O", 0.9744, 0.2919, 0.2499], ["O", 0.0318, 0.5348, 0.3101], ["Sc", 0.2239, 0.2002, 0.5018], ["O", 0.3653, 0.3211, 0.5163], ["Sc", 0.5128, 0.5934, 0.6109], ["Sc", 0.537, 0.3002, 0.5739], ["O", 0.0077, 0.0181, 0.1852], ["O", 0.0668, 0.805, 0.3656], ["O", 0.6565, 0.6955, 0.7099], ["O", 0.4994, 0.4762, 0.2919], ["O", 0.2107, 0.5328, 0.7729], ["Sc", 0.9677, 0.6547, 0.4403], ["O", 0.2373, 0.6659, 0.0541], ["Sc", 0.1776, 0.9496, 0.7921], ["Mg", 0.9912, 0.7679, 0.6935], ["O", 0.1502, 0.2627, 0.0543], ["Sc", 0.3985, 0.0536, 0.2533], ["O", 0.4359, 0.4955, 0.9767], ["Sc", 0.3358, 0.2809, 0.0568], ["O", 0.7408, 0.1264, 0.8634], ["O", 0.2757, 0.2904, 0.8333], ["O", 0.5519, 0.6978, 0.2114], ["O", 0.9686, 0.3688, 0.8215], ["Sc", 0.6469, 0.5939, 0.3382], ["O", 0.6694, 0.8683, 0.9014], ["O", 0.9441, 0.8445, 0.856], ["Sc", 0.3046, 0.4075, 0.6812], ["O", 0.9001, 0.2307, 0.4616], ["O", 0.4863, 0.4208, 0.7155], ["O", 0.0842, 0.6438, 0.5854], ["O", 0.836, 0.9943, 0.3829], ["Sc", 0.9284, 0.0597, 0.5518], ["O", 0.9421, 0.1525, 0.7061], ["O", 0.0075, 0.7445, 0.1318], ["Mg", 0.7946, 0.7448, 0.8682], ["O", 0.5337, 0.9817, 0.1106], ["O", 0.7577, 0.8969, 0.1677], ["Sc", 0.0188, 0.3725, 0.422], ["O", 0.29, 0.4308, 0.1715], ["O", 0.2256, 0.1073, 0.6867], ["O", 0.7265, 0.4377, 0.7884], ["Sc", 0.8898, 0.0166, 0.8282], ["O", 0.3125, 0.6392, 0.3042], ["Sc", 0.6819, 0.0218, 0.2755], ["Sc", 0.104, 0.3933, 0.1698], ["O", 0.4123, 0.6862, 0.739]]}, "structure_after_r2scan": {"lattice_angstrom": [[11.033, -0.337, 0.144], [-0.337, 10.97, 0.284], [0.144, 0.284, 10.712]], "sites_fractional": [["O", 0.3111, 0.0736, 0.4141], ["O", 0.7627, 0.4421, 0.2821], ["Mg", 0.4352, 0.9882, 0.5274], ["O", 0.0309, 0.0752, 0.9116], ["O", 0.7238, 0.1787, 0.194], ["Sc", 0.6247, 0.8334, 0.0764], ["O", 0.453, 0.9748, 0.8532], ["Sc", 0.3148, 0.6243, 0.8929], ["O", 0.6948, 0.2349, 0.6333], ["Sc", 0.1311, 0.0696, 0.0642], ["O", 0.9122, 0.6017, 0.7845], ["Sc", 0.7747, 0.5614, 0.6526], ["O", 0.7854, 0.9671, 0.6731], ["Sc", 0.8439, 0.4727, 0.9296], ["O", 0.4673, 0.135, 0.6499], ["Sc", 0.5676, 0.4063, 0.887], ["O", 0.054, 0.9161, 0.6089], ["Sc", 0.1627, 0.9346, 0.4478], ["Sc", 0.2556, 0.7001, 0.6269], ["O", 0.826, 0.6869, 0.3154], ["O", 0.905, 0.4684, 0.5437], ["O", 0.6935, 0.3643, 0.0343], ["Sc", 0.5366, 0.8151, 0.8041], ["Sc", 0.332, 0.4601, 0.371], ["Sc", 0.0876, 0.229, 0.8032], ["Sc", 0.6295, 0.0708, 0.7184], ["O", 0.7903, 0.623, 0.0182], ["O", 0.1886, 0.9172, 0.9676], ["Sc", 0.7132, 0.8404, 0.5497], ["O", 0.0767, 0.0979, 0.4479], ["Sc", 0.4202, 0.5932, 0.1401], ["Sc", 0.3711, 0.134, 0.814], ["Sc", 0.5985, 0.3347, 0.2323], ["Mg", 0.8142, 0.2657, 0.7632], ["Mg", 0.4367, 0.7887, 0.352], ["O", 0.5637, 0.9143, 0.6337], ["O", 0.1735, 0.7675, 0.7852], ["O", 0.4579, 0.7541, 0.9845], ["O", 0.1854, 0.3379, 0.3706], ["Mg", 0.6205, 0.16, 0.0257], ["O", 0.4948, 0.2392, 0.9152], ["O", 0.8526, 0.7246, 0.5672], ["Sc", 0.1804, 0.728, 0.2238], ["Mg", 0.9556, 0.1277, 0.3172], ["O", 0.5799, 0.7197, 0.4654], ["O", 0.6503, 0.4917, 0.524], ["O", 0.3186, 0.0933, 0.0546], ["Mg", 0.8376, 0.3231, 0.1589], ["Mg", 0.0871, 0.76, 0.962], ["O", 0.3112, 0.8413, 0.5082], ["Sc", 0.7589, 0.3408, 0.463], ["O", 0.5218, 0.967, 0.3628], ["O", 0.9577, 0.453, 0.0736], ["Sc", 0.9174, 0.8605, 0.2465], ["O", 0.1238, 0.3409, 0.6218], ["O", 0.3071, 0.882, 0.2168], ["O", 0.4607, 0.2314, 0.1774], ["O", 0.6019, 0.2664, 0.4079], ["Sc", 0.3622, 0.9134, 0.0213], ["Sc", 0.8936, 0.5917, 0.1705], ["O", 0.3452, 0.5595, 0.5439], ["Sc", 0.04, 0.4885, 0.7012], ["O", 0.9787, 0.2932, 0.2581], ["O", 0.042, 0.5388, 0.3068], ["Sc", 0.2241, 0.1992, 0.5067], ["O", 0.3628, 0.3273, 0.52], ["Sc", 0.5145, 0.601, 0.6118], ["Sc", 0.5314, 0.3019, 0.5773], ["O", 0.0202, 0.0139, 0.2051], ["O", 0.0673, 0.8001, 0.3614], ["O", 0.658, 0.6846, 0.7219], ["O", 0.5068, 0.4832, 0.2821], ["O", 0.2069, 0.53, 0.7744], ["Sc", 0.9687, 0.6468, 0.44], ["O", 0.2267, 0.6649, 0.0498], ["Sc", 0.1236, 0.9486, 0.7857], ["Mg", 0.993, 0.7554, 0.6872], ["O", 0.1543, 0.2579, 0.0642], ["Sc", 0.4035, 0.0578, 0.242], ["O", 0.431, 0.4956, 0.9703], ["Sc", 0.3384, 0.2945, 0.043], ["O", 0.7272, 0.1259, 0.8739], ["O", 0.2717, 0.287, 0.8387], ["O", 0.5579, 0.7115, 0.2136], ["O", 0.9621, 0.3585, 0.829], ["Sc", 0.6498, 0.6028, 0.3406], ["O", 0.6949, 0.8635, 0.8992], ["O", 0.9525, 0.8435, 0.848], ["Sc", 0.3013, 0.4087, 0.6835], ["O", 0.887, 0.2222, 0.4669], ["O", 0.4849, 0.4293, 0.7124], ["O", 0.0858, 0.6406, 0.5818], ["O", 0.8177, 0.9678, 0.4042], ["Sc", 0.9237, 0.0563, 0.5641], ["O", 0.9389, 0.1427, 0.7186], ["O", 0.0066, 0.7451, 0.1293], ["Mg", 0.8006, 0.7308, 0.8673], ["O", 0.5417, 0.9903, 0.112], ["O", 0.7668, 0.9067, 0.1615], ["Sc", 0.0204, 0.3642, 0.4298], ["O", 0.2979, 0.4348, 0.1702], ["O", 0.2134, 0.1007, 0.7055], ["O", 0.7296, 0.4271, 0.7882], ["Sc", 0.8574, 0.0035, 0.851], ["O", 0.3206, 0.6416, 0.2975], ["Sc", 0.6827, 0.0164, 0.2756], ["Sc", 0.1129, 0.3954, 0.1695], ["O", 0.4113, 0.6934, 0.7366]]}, "run_times": ["r²SCAN and HSE06 on the channel's crystal in our DFT code (4 atoms): 11 s on 16 vCPUs (Intel Xeon).", "melt and quench of the insulator on the channel with PET-MAD, 10 runs (297 atoms): 1,255 to 1,666 s each on 16 vCPUs (AMD EPYC, Intel Xeon).", "r²SCAN relaxation of the stack in our DFT code, 10 runs (387 atoms): 431 to 1,606 s each on 16 vCPUs (Intel Xeon).", "melt, quench and vibrations of the glass with PET-MAD, on its energy's gradient, 6 runs (108 atoms): 2,770 to 3,437 s each on 4 vCPUs (AMD EPYC).", "r²SCAN relaxation of the glass in our DFT code, 6 runs (108 atoms): 99 to 221 s each on 16 vCPUs (AMD EPYC, Intel Xeon).", "levels of the glass in our DFT code, once with HSE06 and twice with dielectric-dependent PBE0, 6 runs (108 atoms): 236 to 612 s each on 16 vCPUs (AMD EPYC, Intel Xeon)."]}